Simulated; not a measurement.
{"formula": "C4H4N4O8", "space_group": "P-1", "property": "effective masses", "method": {"name": "r²SCAN+rVV10 without spin–orbit coupling or phonons, as the bare bands' conductivity masses, averaged over each edge's carriers at 300 K", "program": "The DFT code and BoltzTraP2 26.3.1"}, "notes": ["A carrier's mass is the harmonic mean over directions.", "The distance to the next band is the least at one k-point, among the states within 0.1 eV of the edge.", "Coordinates of k are in the reciprocal axes of the conventional cell.", "The remaining notes are on the crystal's structure and ground state.", "In a crystal of molecules, the gap in r²SCAN+rVV10 was typically 35 to 45% narrower than by G₀W₀ in our tests."], "structure": {"cell": {"a": 6.091, "b": 7.451, "c": 8.907, "alpha": 85.31, "beta": 86.61, "gamma": 86.9}, "sites": [["C", "2i", 0.0307, 0.0056, 0.1166], ["C", "2i", 0.0884, 0.8679, 0.9999], ["C", "2i", 0.4308, 0.3694, 0.4877], ["C", "2i", 0.4517, 0.4888, 0.6176], ["H", "2i", 0.0144, 0.7389, 0.0279], ["H", "2i", 0.2637, 0.8471, 0.9722], ["H", "2i", 0.2625, 0.3532, 0.4591], ["H", "2i", 0.5182, 0.2383, 0.5019], ["O", "2i", 0.0647, 0.2156, 0.6959], ["O", "2i", 0.1054, 0.623, 0.595], ["O", "2i", 0.2035, 0.5472, 0.823], ["O", "2i", 0.2426, 0.0834, 0.3123], ["O", "2i", 0.249, 0.9579, 0.6962], ["O", "2i", 0.2967, 0.5007, 0.1959], ["O", "2i", 0.3602, 0.144, 0.0795], ["O", "2i", 0.45, 0.7536, 0.2162], ["N", "2i", 0.1085, 0.0618, 0.7464], ["N", "2i", 0.2295, 0.0848, 0.1771], ["N", "2i", 0.2329, 0.5579, 0.6867], ["N", "2i", 0.4184, 0.5955, 0.2532]], "relaxed_in": "r²SCAN+rVV10", "starting_structure": "a measured one from the Crystallography Open Database"}, "values": {"electron_mass_mₑ": 13, "electron_masses_by_direction_mₑ": {"at 12° from a": 8.5, "at 10° from the normal to the ac plane": 13, "at 4° from c": 23}, "electron_density_of_states_mass_mₑ": 13, "effective_density_of_conduction_states_at_300_K_per_cm3": 1.2e+21, "conduction_bottom_at": "zone-boundary point k = (0.5, 0.5, 0.5)", "distance_to_the_next_conduction_band_eV": 0.0, "hole_mass_mₑ": 14, "hole_masses_by_direction_mₑ": {"at 21° from [101]": 7.9, "at 19° from [1−1−1]": 19, "at 13° from [11−1]": 25}, "hole_density_of_states_mass_mₑ": 14, "effective_density_of_valence_states_at_300_K_per_cm3": 1.3e+21, "valence_top_at": "zone-boundary point k = (0.5, 0, 0.5)", "distance_to_the_next_valence_band_eV": 0.0}, "ground_state": {"method": "r²SCAN+rVV10", "program": "dft", "energy_above_hull_meV_per_atom": 828, "magnetic_order": "none"}, "notes_on_the_results": {"notes": ["Two bands meet at the conduction bottom, to within 5 meV.", "The remaining notes are on the crystal's structure and ground state.", "Its volume ends 6% smaller than in the measured structure from which it began. The calculation leaves out thermal and zero-point expansion."], "on_the_method": {"known_error": "We have no test on crystals of molecules or on bands as narrow as its electrons' and holes', whose masses depend strongly on the functional, and whose real carriers often hop as small polarons."}}, "run_times": {"this_property": ["r²SCAN+rVV10 single point with band energies, 6 runs (40 atoms, 24 k-points): from 5 s (bands at 2 k-points) to 29 s (bands at 320 k-points) on 16 vCPUs, summing to 2.0 min.", "BoltzTraP2, band interpolation and Boltzmann transport (40 atoms, 18 bands, 354 irreducible k-points): 8 s on 4 vCPUs (Intel Xeon).", "Together these used 32 vCPU-minutes."]}}